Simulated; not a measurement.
{"formula": "Ca2La4Sb3N2", "space_group": "I4/mmm", "property": "Mössbauer parameters", "of": {"nucleus": "121Sb"}, "method": {"name": "r²SCAN+rVV10", "program": "dft", "known_error": "In our tests its isomer shifts missed 16 measured ones by 0.5 mm/s on average, and its quadrupole couplings missed 83 measured ones of various elements, three of them Sb's, by 10% in the median."}, "notes": ["The parameters are for atoms at rest. Velocities are for the γ ray of 37.13 keV. The coupling is eQVzz, for the ground level's tabulated quadrupole moment Q of −543 mb (Stone, IAEA, INDC(NDS)-0833, 2021). A site's number counts its element's sites in the structure's order.", "The isomer shift is against InSb, from the density at the nucleus by a straight line that is fitted to the measured shifts of 16 sites. In our tests that line put InSb itself at +0.47 mm/s, and not at zero. How well it ranks similar crystals hasn't been tested.", "Spin–orbit coupling is left out, which can move the gradients at and beside Sb. In our tests it moved some heavy elements' by next to nothing, and Bi's in Bi₂Se₃ by over half."], "structure": {"cell": {"a": 4.928, "c": 25.684}, "sites": [["Ca", "4e", 0, 0, 0.3031], ["La", "8g", 0, 0.5, 0.0882], ["Sb", "2a", 0, 0, 0], ["Sb", "4e", 0, 0, 0.1793], ["N", "4e", 0, 0, 0.3956]], "relaxed_in": "r²SCAN+rVV10", "starting_structure": "a calculated one from the Alexandria database"}, "values": {"sites": {"Sb1": {"isomer_shift_mm_per_s": 1.47, "quadrupole_coupling_mm_per_s": -1.89, "Vzz_1e21_V_per_m2": 4.31, "asymmetry": 0, "Vzz_axis": "along c"}, "Sb2": {"isomer_shift_mm_per_s": 1.44, "quadrupole_coupling_mm_per_s": 0.99, "Vzz_1e21_V_per_m2": -2.26, "asymmetry": 0, "Vzz_axis": "along c (towards a neighbouring Ca)"}}, "mean_isomer_shift_mm_per_s": 1.45}, "ground_state": {"method": "r²SCAN+rVV10", "program": "dft", "energy_above_hull_meV_per_atom": 93, "magnetic_order": "none"}, "notes_on_the_results": {"notes": ["By Löwdin's projections, Sb1's valence shell holds 1.52 s and 3.95 p electrons, of which the p orbital along the axis of Vzz holds 1.24 electrons, and the two across it 1.36 each on average; Sb2's valence shell holds 1.57 s and 4.10 p electrons, of which the p orbital along the axis of Vzz holds 1.35 electrons, and the two across it 1.37 each on average. These counts move charge from anions to cations, so they compare only between sites with like neighbours, and to about 0.03 electron. In our tests an imbalance of under 0.2 electron followed the gradient poorly. In a few test crystals an s electron was worth about −19 mm/s of shift, and a p electron +1."]}, "run_times": {"this_property": ["r²SCAN+rVV10 single point with electric field gradients (11 atoms, 675 k-points): 15 s on 16 vCPUs (AMD EPYC).", "r²SCAN+rVV10 single point with electric field gradients (11 atoms, 288 k-points): 27 s on 4 vCPUs (AMD EPYC).", "r²SCAN+rVV10 single point (11 atoms, 288 k-points): 55 s on 4 vCPUs (AMD EPYC).", "Together these used 9.5 vCPU-minutes."]}}